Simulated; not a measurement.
{"formula": "CdSe", "space_group": "Pmmn", "property": "effective masses", "method": {"name": "r²SCAN+rVV10 without spin–orbit coupling or phonons, as the bare bands' conductivity masses, averaged over each edge's carriers at 300 K", "program": "The DFT code and BoltzTraP2 26.3.1", "known_error": "In our tests against HSE06 with spin–orbit coupling, r²SCAN's mean masses were 8% off for the electrons of 12 semiconductors and 13% off for the holes of nine, which were mostly too light."}, "notes": ["A carrier's mass is the harmonic mean over directions.", "The distance to the next band is the least at one k-point, among the states within 0.1 eV of the edge.", "The remaining notes are on the crystal's structure and ground state.", "The gap in r²SCAN+rVV10 is typically 20 to 30% too narrow, by our tests."], "caution": "The crystal's structure or ground state is in some doubt; see the notes after the results.", "structure": {"origin_choice": 2, "cell": {"a": 4.317, "b": 13.454, "c": 6.321}, "sites": [["Cd", "2a", 0.25, 0.25, 0.0788], ["Cd", "4e", 0.25, 0.6062, 0.4354], ["Se", "2b", 0.25, 0.75, 0.1585], ["Se", "4e", 0.25, 0.0912, 0.3241]], "relaxed_in": "r²SCAN+rVV10", "starting_structure": "a calculated one from the Alexandria database"}, "values": {"electron_mass_mₑ": 0.14, "electron_masses_by_direction_mₑ": {"along a": 0.14, "along b": 0.14, "along c": 0.16}, "electron_density_of_states_mass_mₑ": 0.14, "effective_density_of_conduction_states_at_300_K_per_cm3": 1.3e+18, "conduction_bottom_at": "Γ", "distance_to_the_next_conduction_band_eV": 1.64, "hole_mass_mₑ": 0.59, "hole_masses_by_direction_mₑ": {"along a": 0.25, "along c": 1.2, "along b": 2.8}, "hole_density_of_states_mass_mₑ": 0.9, "effective_density_of_valence_states_at_300_K_per_cm3": 2.1e+19, "valence_top_at": "Γ", "distance_to_the_next_valence_band_eV": 0.0}, "measured": ["Measured on CdSe (P63mc): electron mass 0.13 m_e (mean value).", "Measured on CdSe (P63mc): electron mass 0.13 m_e (in the basal plane, polaron mass, B parallel to c, cyclotron resonance).", "Measured on CdSe (wurtzite, P63mc): electron mass 0.13 m_e (along c).", "Measured on CdSe (phase not stated): electron mass 0.13 m_e (300 K, zincblende and wurtzite not distinguished).", "Measured on CdSe (P63mc): electron mass 0.13 m_e (in the basal plane, perpendicular mass, used for density of states).", "Measured on CdSe (P63mc): electron mass 0.13 m_e (at Γ).", "Measured on CdSe (P63mc): hole mass 0.6 m_e.", "Measured on CdSe (P63mc): hole mass 0.45 m_e (in the basal plane).", "Measured on CdSe (P63mc): hole mass 1.1 m_e (along c).", "Measured on CdSe (P63mc): hole mass 0.6 m_e (density-of-states).", "Measured on CdSe (hexagonal, P63mc): hole mass 0.45 m_e (in the basal plane, 298 K).", "Measured on CdSe (hexagonal (C6v), P63mc): hole mass 1.1 m_e (single crystal, along c, A band)."], "ground_state": {"method": "r²SCAN+rVV10", "program": "dft", "energy_above_hull_meV_per_atom": 94, "magnetic_order": "none"}, "notes_on_the_results": {"notes": ["The remaining notes are on the crystal's structure and ground state.", "The crystal lies 94 meV per atom above another structure of this formula, a measured one (COD 9016056) in space group P6_3mc."]}, "run_times": {"this_property": ["r²SCAN+rVV10 single point with band energies, 6 runs (12 atoms, 24 k-points): from 8 s (bands at 36 k-points) to 37 s (bands at 320 k-points) on 16 vCPUs (AMD EPYC), summing to 2.2 min.", "BoltzTraP2, band interpolation and Boltzmann transport (12 atoms, 6 bands, 503 irreducible k-points): 9 s on 4 vCPUs (AMD EPYC).", "Together these used 36 vCPU-minutes."]}}